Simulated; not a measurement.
{"formula": "NbCuZnAl", "space_group": "Pmmm", "property": "Bader charges", "method": {"name": "r²SCAN, with Bader's analysis of the density", "program": "our DFT code", "known_error": "In our tests on over 100 crystals, our DFT code's and VASP's mean charges of an element differed by 0.01 e in the median, and by about 0.3 e at most, in perchlorates, where our DFT code's match a calculation with all the electrons."}, "notes": ["A Bader charge is not an oxidation state: in a salt it's usually smaller, and in an alloy it also counts how the atoms share the space.", "Our own script averages the atoms' charges, and gives any maximum of the density on a bond between two like atoms of a non-metal or metalloid to those atoms.", "Electrons between the atoms, as in an electride, count as an atom's unless the density has a maximum there."], "values": {"mean_charges_e": {"Nb": 0.43, "Cu": -0.67, "Zn": -0.42, "Al": 0.66}, "mean_basin_volumes_Å3": {"Nb": 16.7, "Cu": 15.2, "Zn": 14.8, "Al": 11.6}}, "structure": {"cell": {"a": 3.796, "b": 3.882, "c": 3.959}, "sites": [["Nb", "1a", 0, 0, 0], ["Cu", "1g", 0, 0.5, 0.5], ["Zn", "1d", 0.5, 0, 0.5], ["Al", "1f", 0.5, 0.5, 0]], "relaxed_in": "r²SCAN", "starting_structure": "a calculated one from the Alexandria database"}, "ground_state": {"method": "r²SCAN", "program": "our DFT code", "energy_above_hull_meV_per_atom": 81, "magnetic_order": "none"}, "run_times": {"this_property": ["Our DFT code, r²SCAN single point with Bader charges (4 atoms, 3,456 k-points): 24 s on 4 vCPUs (AMD EPYC)."]}}